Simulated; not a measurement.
{"formula": "MnNi", "space_group": "P4/mmm", "property": "relaxed structure and ground state", "method": {"name": "optB86b-vdW", "program": "VASP 6.6.1", "in_general": "The crystal is relaxed with density functional theory in VASP, a plane-wave PAW code, using optB86b-vdW, a nonlocal van der Waals functional, with spin. DFT starts from a learned potential's guess (PET-MAD or PET-OMat) where that lies near the starting structure, and from the starting structure too where the guess goes far. A few collinear magnetic orders are tried wherever a moment survives, and the relaxation keeps the starting symmetry unless such an order lowers it. All this is at 0 K, for perfectly ordered crystals, without zero-point energy, spin–orbit coupling or a Hubbard U. VASP gives the energies, forces and stresses, and our own optimiser moves the atoms and the cell, with the stress corrected for the finite cutoff.", "caveats": ["This functional's exchange is a GGA's, which makes a magnetic insulator's gap far too narrow, or closes it. In our test rev-vdW-DF2 gave NiCl₂ 1.0 eV, where HSE06 gave 4.2."]}, "notes": ["This functional's exchange is a GGA's, which makes a magnetic insulator's gap far too narrow, or closes it. In our test rev-vdW-DF2 gave NiCl₂ 1.0 eV, where HSE06 gave 4.2."], "caution": "Some of these results are doubtful; see the notes after them.", "values": {"volume_Å3_per_atom": 11.36, "density_g_per_cm3": 8.31, "formation_energy_eV_per_atom": -0.168, "band_gap_eV": 0.0, "magnetic_order": "antiferromagnetic", "net_spin_moment_μB_per_formula_unit": 0.0, "largest_atomic_spin_moment_μB": 2.98}, "structure": {"cell": {"a": 2.525, "c": 3.564}, "sites": [["Mn", "1a", 0, 0, 0], ["Ni", "1d", 0.5, 0.5, 0.5]], "relaxed_in": "optB86b-vdW", "starting_structure": "a calculated one from the Open Quantum Materials Database", "before_relaxation": {"space_group": "P4/mmm", "cell": {"a": 2.703, "c": 3.289}, "sites": [["Mn", "1a", 0, 0, 0], ["Ni", "1d", 0.5, 0.5, 0.5]]}}, "notes_on_the_results": {"notes": ["Relaxed MnNi: space group P4/mmm, 2 atoms in the primitive cell, 11.36 Å³ per atom, 8.31 g/cm³", "Neighbours: Mn has 8 Ni at 2.52 Å and 4 Mn at 2.52 Å [cuboctahedron]. Ni has 8 Mn at 2.52 Å and 4 Ni at 2.52 Å [cuboctahedron].", "DFT ends in this structure both from the starting structure and from a learned potential's guess.", "Formation energy: −0.168 eV per atom, from antiferromagnetic γ-Mn (space group I4/mmm, not its usual form) and ferromagnetic fcc Ni (space group Fm-3m).", "Magnetism: antiferromagnetic, with no net moment. Spins are opposed in all of the Mn–Mn pairs at 2.52 Å and in none at 3.57 Å. The spins form alternating (110) layers, 1.8 Å apart. The moments within atomic spheres, whose radii are about 0.4 of each atom's shortest bond and so grow with it, are Mn ±2.98 μB.", "This is the lowest state found from 19 collinear starts. On one structure close to the final one, rougher runs with fewer k-points give the states these energies in meV per Mn, by the share of Mn–Mn pairs that are opposed: this order (all at 2.52 Å and none at 3.57 Å), −432; all at 2.52 Å and 1/3 at 3.57 Å, −317; half at 2.52 Å and all at 3.57 Å, −81; parallel (2.0 μB on Mn), 0. With each relaxed and with the full k-points, this state lies 320 meV per Mn below parallel spins. The list leaves out further states, from +40 up.", "This order's structure is far from that of the state with which it's compared, and no relaxation from it ended with parallel spins, so their difference isn't counted as a coupling.", "Band gap (optB86b-vdW): none, so it is a metal. Its electrons could fill whole bands, but these overlap the next by at least 1.66 eV. The density of states at the Fermi level, averaged over about 0.1 eV, is 0.23 per eV per atom."]}, "run_times": {"this_calculation": ["The learned potential PET-OMat, first guess at the structure, which DFT may not use (2 atoms): 12 s on 4 vCPUs (AMD EPYC).", "VASP, optB86b-vdW single point, 27 runs (spin-polarised, light settings): from 18 s (2 atoms, 192 k-points) to 3.3 min (8 atoms, 448 k-points) on 16 vCPUs, summing to 24 min.", "The learned potential PET-OMat, finite-difference Hessian to precondition DFT's relaxation, 15 runs: from 8 s to 12 s (both of those: 4 atoms) on 4 vCPUs (AMD EPYC), summing to 2.6 min.", "VASP, optB86b-vdW relaxation, 15 runs: from 1.8 min (2 atoms, 720 k-points, spin-polarised, 4 steps) to 12 min (4 atoms, 384 k-points, spin-polarised, 13 steps) on 16 vCPUs, summing to 74 min.", "VASP, optB86b-vdW single point with band energies (4 atoms, 2,420 k-points, bands at 224 k-points, spin-polarised): 2.9 min on 16 vCPUs (AMD EPYC).", "Together these used 27 vCPU-hours."]}}